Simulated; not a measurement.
{"formula": "CsLaFeZr6Cl18", "space_group": "P-31c", "property": "spin–orbit splittings at the band edges", "method": {"name": "r²SCAN with spin–orbit coupling", "program": "dft", "known_error": "In our tests on 11 semiconductors with no atom heavier than tellurium, r²SCAN's split-off energies were typically 5% under the measured ones (in Carrier and Wei, arXiv:cond-mat/0403409), while its gaps are usually too narrow, and its spin splittings have had only one test against measurement (Sakano et al., arXiv:1205.3005)."}, "notes": ["The bands, and so the gap, were made self-consistent with spin–orbit coupling, with no atom moved.", "The crystal has an inversion, which with time reversal keeps every level twofold, so no band's spins are split.", "The remaining notes are on the crystal's structure and ground state.", "The gap of a halide in r²SCAN+rVV10 is typically 25 to 35% too narrow, by our tests."], "values": {"r²SCAN_gap_without_the_coupling_eV": 1.87, "r²SCAN_gap_with_the_coupling_eV": 1.86, "valence_top_at": "M", "conduction_bottom_at": "Γ", "valence_spin_splitting_meV": 0, "valence_spin_splitting_coefficient_α_eV_Å": 0, "conduction_spin_splitting_meV": 0, "conduction_spin_splitting_coefficient_α_eV_Å": 0}, "structure": {"cell": {"a": 9.595, "c": 18.286}, "sites": [["Cs", "2c", "1/3", "2/3", 0.25], ["La", "2d", "2/3", "1/3", 0.25], ["Fe", "2b", 0, 0, 0], ["Zr", "12i", 0.0412, 0.2228, 0.5758], ["Cl", "12i", 0.0428, 0.2359, 0.3382], ["Cl", "12i", 0.0715, 0.4604, 0.6621], ["Cl", "12i", 0.1501, 0.4282, 0.0005]], "relaxed_in": "r²SCAN+rVV10", "starting_structure": "a measured one from the Crystallography Open Database"}, "ground_state": {"method": "r²SCAN+rVV10", "program": "dft", "energy_above_hull_meV_per_atom": 0, "magnetic_order": "none"}, "notes_on_the_results": {"notes": ["Without the coupling, neither edge is a threefold level that lies clear of the other bands, so no split-off energy is given."]}, "run_times": {"this_property": ["r²SCAN single point, 2 runs (54 atoms): 9 s (12 k-points) and 10 s (32 k-points) on 16 vCPUs (AMD EPYC).", "r²SCAN single point with band energies, 2 runs (54 atoms, 12 k-points): 23 s (bands at 10 k-points) and 36 s (bands at 18 k-points) on 16 vCPUs (Intel Xeon).", "r²SCAN+SOC single point with band energies (54 atoms, 12 k-points, with a search for the band edges over many further k-points): 2.6 min on 16 vCPUs (Intel Xeon).", "Together these used 62 vCPU-minutes."]}}